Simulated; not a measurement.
{"formula": "Rb2HgZr3O8", "space_group": "R3m", "property": "refractive index and optical absorption", "method": {"name": "r²SCAN by independent particles, moved to HSE06's gap, without excitons, local fields, phonons or spin–orbit coupling", "program": "dft", "known_error": "In our tests on 54 crystals with direct gaps over 1.2 eV, it missed the refractive index measured below the gap by 3% on average, while Abbe numbers were about a quarter too high, and absorption near the edge was often only half the measured."}, "notes": ["If p, d or f levels of Hg form a band edge, spin–orbit coupling mixes them, which can shrink the spread between polarisations.", "The onsets share the error of HSE06's gap. In our tests on 150 semiconductors to which it gave 1 to 4 eV, HSE06 missed the measured gap by 0.3 eV on average, and was up to about 1 eV too narrow in ionic ones.", "The remaining notes are on the crystal's structure and ground state.", "The gap in r²SCAN is typically 20 to 30% too narrow, by our tests."], "caution": "Some of these results are doubtful; see the notes after them.", "values": {"refractive_index_at_long_wavelengths": 1.87, "electronic_permittivity": 3.48, "refractive_index_at_589_nm": 1.91, "refractive_index_at_589_nm_by_polarisation": {"across c": 1.98, "along c": 1.77}, "birefringence_at_long_wavelengths": 0.182, "birefringence_at_589_nm": 0.208, "abbe_number": 27, "onset_of_direct_absorption_at_1_per_μm_eV": 3.95, "onset_above_band_gap_eV": 0.03, "onset_of_direct_absorption_at_10_per_μm_eV": 4.3, "direct_absorption_at_589_nm_per_μm": 0, "efficiency_of_an_ideal_solar_cell_0.5_μm_thick_by_direct_absorption_percent": 0.0}, "structure": {"cell": {"a": 6.575, "c": 20.355}, "sites": [["Rb", "3a", 0, 0, 0], ["Rb", "3a", 0, 0, 0.3609], ["Hg", "3a", 0, 0, 0.5581], ["Zr", "9b", 0.1688, 0.8312, 0.8308], ["O", "3a", 0, 0, 0.2191], ["O", "3a", 0, 0, 0.7823], ["O", "9b", 0.1504, 0.8496, 0.1158], ["O", "9b", 0.1882, 0.8118, 0.5557]], "relaxed_in": "r²SCAN", "starting_structure": "a calculated one from the Alexandria database"}, "ground_state": {"method": "r²SCAN", "program": "dft", "energy_above_hull_meV_per_atom": 83, "magnetic_order": "none"}, "notes_on_the_results": {"notes": ["Every transition is moved up by 1.05 eV, which makes the least direct gap 3.94 eV, as in HSE06. The band gap in HSE06 is 3.91 eV, and without phonons nothing is absorbed between the two.", "The transition across r²SCAN's least direct gap, at Γ, is allowed: its Kane energy 2|p|²/m is 2.42 eV, as a mean over polarisations (3.6 across c and 0.00 along c). That is summed over the 2 transitions within about 0.03 eV of the lowest.", "Some polarisation reaches 1 per μm at 3.94 eV, and at 4.70 eV all of them do, a spread of 0.76 eV. By axis, it is first reached at 3.94 eV across c and 4.70 eV along c.", "Up to 11 eV, the mean ε₂, smoothed by 0.1 eV, has peaks of 1.6 at 5.2 eV, 5.0 at 7.5 eV and 3.1 at 9.0 eV.", "Spin–orbit coupling, which is left out, narrows the least direct gap by 0.08 eV, and may move the onsets by as much."]}, "run_times": {"this_property": ["HSE06 single point with band energies (14 atoms, 50 k-points, bands at 2 k-points): 40 s on 16 vCPUs (Intel Xeon).", "r²SCAN single point with independent-particle optics (14 atoms, 108 k-points, 127 bands, k·p interpolation between the k-points): 78 s on 4 vCPUs (Intel Xeon).", "r²SCAN single point with independent-particle optics (14 atoms, 108 k-points, 1 k-point for the optics, 40 empty bands): 34 s on 4 vCPUs (Intel Xeon).", "Together these used 18 vCPU-minutes."]}}